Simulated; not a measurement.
{"formula": "Rb2PaI5F", "space_group": "I4mm", "property": "relaxed structure and formation energy", "method": {"name": "r²SCAN+rVV10", "program": "dft", "known_error": "On compounds of Pa to Cm in our tests, with or without rVV10, it missed over 50 measured formation enthalpies by 0.07 to 0.08 eV per atom and 147 volumes by 2.2% on average. Its competing phases and elements may have used any of our builds. Put on one zero, their energies agreed within 0.13 meV per atom in nine of ten, but about one magnetic run in fifty ended in another state."}, "notes": ["A learned potential took the relaxation's first steps, and DFT finished it. No distortion of lower symmetry was looked for, except any that an order of spins or orbitals brings, so the crystal may be unstable against one.", "The values with spin–orbit coupling rest on a further run, with no atom moved and the spins started along c. All the others leave it out. With Pa to Cm we haven't tested the coupling's effect on the formation energy against measurement, and it can differ much between functionals and between programs.", "The hull is built from a list of measured and predicted phases of these elements, in the same method. Most of those were relaxed by a learned potential and then loosely by DFT, which in a few left the potential's cell as it was.", "In our tests the cohesive energies of Th to Cm missed by up to 1 eV per atom.", "A label such as I1 counts that element's sites, in the structure's order.", "The formation energy is relative to bcc Rb, tetragonal Pa, solid I₂ and F₂ molecules.", "Our list of phases has no other structure of this formula, so none was compared.", "Few compounds of Pa have been made, so a missing competing phase is likelier than usual.", "A partly filled 5f shell has several states in r²SCAN, and a calculation can end in one that is up to 0.1 eV per atom above the lowest, with another gap and another ranking of the magnetic orders.", "The moments on protactinium are the spins alone, without the orbital moment, which opposes the spin and is usually as large or larger. The real moments on protactinium, and their order, may be quite different, or they may vanish.", "Protactinium has no stable isotope, so this crystal is radioactive.", "Its gap is called direct or indirect in the zone of the magnetic cell, which is twice as large as the crystal's primitive cell and folds its bands. r²SCAN puts the filled 5f levels of protactinium too high and the empty ones too low, so the real gap may be much wider than r²SCAN's, as it was by 1.5 to 2 eV in our tests of three dioxides.", "With spin–orbit coupling a gap in r²SCAN+rVV10 is usually too narrow, so it needn't be nearer the real one than the gap without.", "r²SCAN+rVV10 can choose the wrong magnetic order, or give one to a crystal that really has none."], "caution": "Some of these results are doubtful; see the notes after them.", "structure": {"cell": {"a": 8.548, "c": 10.623}, "sites": [["Rb", "4b", 0, 0.5, 0], ["Pa", "2a", 0, 0, 0.2402], ["I", "2a", 0, 0, 0.5208], ["I", "8c", 0.253, 0.253, 0.2535], ["F", "2a", 0, 0, 0.0463]], "relaxed_in": "r²SCAN+rVV10", "before_relaxation": {"source": "a calculated one from the Alexandria database", "space_group": "I4mm", "cell": {"a": 8.766, "c": 11.108}, "sites": [["Rb", "4b", 0, 0.5, 0], ["Pa", "2a", 0, 0, 0.2468], ["I", "2a", 0, 0, 0.5178], ["I", "8c", 0.2481, 0.2481, 0.2524], ["F", "2a", 0, 0, 0.0601]]}}, "values": {"formation_energy_eV_per_atom": -1.79, "energy_above_hull_meV_per_atom": 68, "cohesive_energy_eV_per_atom": 3.64, "band_gap_eV": 1.13, "gap_is_direct": true, "least_direct_gap_eV": 1.13, "density_g_per_cm3": 4.52, "volume_Å3_per_atom": 43.12, "magnetic_order": "antiferromagnetic", "kind_of_order_is_decided_in_this_method": false, "net_moment_μB_per_formula_unit": 0.0, "formation_energy_with_spin_orbit_eV_per_atom": -1.779, "band_gap_with_spin_orbit_eV": 0.88, "dimensions_of_bonding": 3, "is_polar": true, "nearest_neighbours_Å": {"Pa–F": 2.06, "Pa–I": 2.98, "Rb–I": 4.0}, "neighbours": {"Rb": "10 I (4 at 4.00, 4 at 4.05 and 2 at 4.28 Å)", "Pa": "1 F at 2.06 Å and 5 I (1 at 2.98 and 4 at 3.06 Å) [PaFI₅ octahedron]", "I1": "1 Pa at 2.98 Å and 4 Rb at 4.28 Å", "I2": "1 Pa at 3.06 Å and 4 Rb (2 at 4.00 and 2 at 4.05 Å)", "F": "1 Pa at 2.06 Å"}, "shortest_distances_of_other_pairs_Å": {"Rb–F": 4.3}, "lowest_mixture_of_other_formulas": [{"formula": "Rb2PaI6", "space_group": "P2_1/c", "share_of_atoms": 0.769, "formation_energy_eV_per_atom": -1.455, "structure_is_by_analogy": true}, {"formula": "RbPa3F13", "space_group": "Pmc2_1", "share_of_atoms": 0.145, "formation_energy_eV_per_atom": -4.079, "structure_is_by_analogy": true}, {"formula": "RbI", "space_group": "Fm-3m", "share_of_atoms": 0.086, "formation_energy_eV_per_atom": -1.71, "structure_is_from": "the Materials Project"}], "energy_above_that_mixture_meV_per_atom": 68}, "notes_on_the_results": {"notes": ["The magnetic order is undecided, since the lowest states are too close to rank with confidence. The spins lie 8.0 Å or more apart and hardly couple, so they would be paramagnetic at all but the lowest temperatures."]}, "run_times": {"relaxation_and_ground_state": ["The learned potential PET-MAD, first guess at the structure, which DFT may not use (9 atoms): 11 s on 4 vCPUs (Intel Xeon).", "r²SCAN+rVV10 single point, 6 runs: from 14 s (9 atoms, 3×3×3 k-mesh, light settings) to 64 s (18 atoms, 16 k-points, spin-polarised, light settings) on 4 vCPUs (Intel Xeon), summing to 3.7 min.", "r²SCAN+rVV10 relaxation, 4 runs (spin-polarised): from 17 s (9 atoms, 3×3×3 k-mesh, 7 steps) to 47 s (9 atoms, 108 k-points, 2 steps) on 16 vCPUs (Intel Xeon), summing to 2.0 min.", "r²SCAN+rVV10 single point with band energies, 3 runs (18 atoms, spin-polarised): from 17 s (8 k-points, bands at 10 k-points) to 53 s (54 k-points, bands at 15 k-points) on 16 vCPUs (Intel Xeon), summing to 2.0 min.", "r²SCAN+rVV10+SOC single point with band energies, 2 runs (18 atoms, 8 k-points): 49 s (bands at 10 k-points) and 59 s (with a search for the band edges over many further k-points) on 16 vCPUs (Intel Xeon).", "Together these used 1.8 vCPU-hours."]}}